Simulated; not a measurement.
{"formula": "ScCu4Au", "space_group": "F-43m", "property": "Bader charges", "method": {"name": "r²SCAN, with Bader's analysis of the density", "program": "our DFT code", "known_error": "In our tests on over 100 crystals, our DFT code's and VASP's mean charges of an element differed by 0.01 e in the median, and by about 0.3 e at most, in perchlorates, where our DFT code's match a calculation with all the electrons."}, "notes": ["A Bader charge is not an oxidation state: in a salt it's usually smaller, and in an alloy it also counts how the atoms share the space.", "Our own script averages the atoms' charges, and gives any maximum of the density on a bond between two like atoms of a non-metal or metalloid to those atoms.", "Electrons between the atoms, as in an electride, count as an atom's unless the density has a maximum there.", "The values leave out spin–orbit coupling."], "values": {"mean_charges_e": {"Sc": 1.64, "Cu": -0.19, "Au": -0.88}, "mean_basin_volumes_Å3": {"Sc": 10.4, "Cu": 12.7, "Au": 21.3}}, "structure": {"cell": {"a": 6.908}, "sites": [["Sc", "4a", 0, 0, 0], ["Cu", "16e", 0.6247, 0.6247, 0.6247], ["Au", "4c", 0.25, 0.25, 0.25]], "relaxed_in": "r²SCAN", "starting_structure": "a calculated one from the Open Quantum Materials Database"}, "ground_state": {"method": "r²SCAN", "program": "our DFT code", "energy_above_hull_meV_per_atom": 0, "magnetic_order": "none"}, "run_times": {"this_property": ["Our DFT code, r²SCAN single point with Bader charges (6 atoms, 10×10×10 k-mesh): 16 s on 4 vCPUs (AMD EPYC)."]}}